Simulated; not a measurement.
{"formula": "Sr4Nb3MoO12", "space_group": "Im-3m", "property": "magnetic ground state among collinear orders", "method": {"name": "r²SCAN+U (U = 2.7 eV on Mo)", "program": "dft", "known_error": "On oxides and halides with a U in our tests, it told rightly whether a magnet has a net moment or is an antiferromagnet in 158 of 184, missed measured ordered moments by 0.3 μB on average, and gave an order to 10 of 11 that really have none. Its competing phases and elements may have used any of our builds. Put on one zero, their energies agreed within 0.13 meV per atom in nine of ten, but about one magnetic run in fifty ended in another state."}, "notes": ["The moments are spins alone, and a site's is that within a sphere whose radius is about 0.4 of its atom's shortest bond. That holds only a third to three quarters of a 4d or 5d ion's spin."], "caution": "Some of these results are doubtful; see the notes after them.", "values": {"magnetic_order": "ferromagnetic", "kind_of_order_is_decided_in_this_method": true, "net_moment_μB_per_formula_unit": 1.0, "magnetisation_T": 0.044, "site_moments_μB": {"Nb": -0.24, "Mo": 1.47}, "spin_polarisation_at_fermi_level_percent": -100, "whole_band_gap_of_the_insulating_spin_eV": 2.18, "list_of_orders": [{"order": "parallel spins", "energy_meV_per_magnetic_atom": 0}, {"order": "spins opposed in all of the Mo–Mo pairs at 7.00 Å", "energy_meV_per_magnetic_atom": 101}, {"order": "spins opposed in 1/4 of the Mo–Mo pairs at 7.00 Å", "energy_meV_per_magnetic_atom": 155}, {"order": "spins opposed in half of the Mo–Mo pairs at 7.00 Å", "energy_meV_per_magnetic_atom": 269}]}, "structure": {"cell": {"a": 8.084}, "sites": [["Sr", "8c", 0.25, 0.25, 0.25], ["Nb", "6b", 0, 0.5, 0.5], ["Mo", "2a", 0, 0, 0], ["O", "12d", 0.25, 0, 0.5], ["O", "12e", 0.2557, 0, 0]], "relaxed_in": "r²SCAN+U (U = 2.7 eV on Mo)", "starting_structure": "a calculated one from the Alexandria database"}, "ground_state": {"method": "r²SCAN+U", "program": "dft", "energy_above_hull_meV_per_atom": 63}, "notes_on_the_results": {"notes": ["By their coarse meshes of k-points, the list's energies can be several meV off.", "The polarisation is averaged over about 0.1 eV, and is negative since it favours the minority spin.", "The lowest calculated mixture of competing phases rests on the fitted energy of Mo, with which that metal's compounds are usually off by 0.1 eV for each of its atoms, and seldom by over 0.3. Alloys and other metal-rich compounds of Mo are left out in r²SCAN+U, and one of them might lower the mixture.", "The pairs that O bridges at over 140° are Mo–O–Nb at 4.04 Å (180°), all opposed; and Nb–O–Nb at 4.04 Å (180°), all parallel.", "No state is clearly lower than this one, of those found from nine collinear starts. The list's distances and energies, per Mo, are from rougher runs with fewer k-points, on the structure relaxed from parallel spins. With the full k-points, and relaxed only where that promised a gain, the best other state lies 89 meV per Mo higher. The list leaves out the state without moments, which lies at +1340.", "The electrons with a U may settle in several states, and this is the lowest that a search found in this cell.", "The ground state's Fermi level lies about 1.0 eV above a gap of about 0.7 eV, with 2 electrons between them for every 20 atoms. It is a half-metal, with its gap in the majority spin.", "The crystal comes out as a metal with its U, which suits insulators: a U favours moments, and an order of charges or orbitals that would open a gap can be missed."]}}